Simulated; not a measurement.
{"formula": "OsBr2Cl8", "space_group": "C2/m", "property": "orbital make-up of the electronic states", "method": {"name": "r²SCAN+rVV10, with Löwdin's projections of the states", "program": "our DFT code", "known_error": "In our tests on 61 crystals, our DFT code and VASP agreed within 0.05 eV on a centre and 1 point on a share nine times in ten, but another choice of orbitals often changes a share by 10 to 60% of itself, and typically moves a centre by 0.1 eV, or by 0.3 for an early metal's d and 0.7 for a metal's p."}, "notes": ["Our DFT code projects the states on free atoms' orbitals, made orthogonal by Löwdin's method, and our own script averages over energy, so counts and shares are approximate.", "A shell's centre is the mean energy of the middle 80% of its filled states, over all its element's atoms, and its marks are the means around their 10% and 90% points. Its count includes its share of the bonds, so a formally empty shell has one too.", "Energies are from the Fermi level, and states are counted down to −12 eV, or −17 for Br 4p and Cl 3p. A shell may have gaps between its marks, so its centre is a mean and needn't be a level. Weight in a distant band can pull a mark far out, and the centre too.", "Densities of states are of both spins, and are converged to about 5%, except beside narrow peaks and in dips. Those at the Fermi level are averaged over about 0.1 eV, so beside a steep edge they take in its tail.", "The rest of the states lies in shells that aren't named, such as most elements' outer s, or in no orbital, as between the atoms. Most metals' empty p shells aren't projected on, so their neighbours' counts and shares take in part of that weight.", "These states are calculated without spin–orbit coupling, which would split Br 4p and Os 5d.", "The remaining notes are on the crystal's structure and ground state.", "Without a U, r²SCAN+rVV10 can turn an insulating oxide or halide with moments into a metal.", "The magnetic orders were compared without spin–orbit coupling, which is strong on Os, and can change which is lowest.", "r²SCAN+rVV10 can give a metal moments that are too large, or that the real one lacks, and can choose the wrong order."], "caution": "The crystal's structure or ground state is in some doubt; see the notes after the results.", "values": {"filled_shells": {"Os 5d": {"electrons_per_atom": 5.8, "centre_eV": -3.83, "lower_mark_eV": -5.2, "upper_mark_eV": -0.4}, "Br 4p": {"electrons_per_atom": 4.7, "centre_eV": -2.67, "lower_mark_eV": -6.2, "upper_mark_eV": -0.5}, "Cl 3p": {"electrons_per_atom": 5.2, "centre_eV": -2.39, "lower_mark_eV": -5.1, "upper_mark_eV": -0.6}}, "states_at_the_fermi_level_per_eV_per_atom": 0.26, "mean_states_per_eV_per_atom_in_ranges_from_the_fermi_level": {"−1.5 to 0 eV": 1.2, "−0.3 to 0 eV": 0.56, "0 to 0.3 eV": 0.3, "0 to 1.5 eV": 0.24}, "shares_at_the_fermi_level_percent": {"Cl 3p": 58, "Os 5d": 22, "Br 4p": 19, "the rest": 1}, "states_at_the_fermi_level_per_eV_per_atom_of_its_element": {"Os 5d": 0.64, "Br 4p": 0.27, "Cl 3p": 0.21}}, "structure": {"cell": {"a": 15.412, "b": 6.811, "c": 6.172, "beta": 110.09}, "sites": [["Os", "2a", 0, 0, 0], ["Br", "4i", 0.2621, 0, 0.4776], ["Cl", "4i", 0.084, 0, 0.3946], ["Cl", "4i", 0.4124, 0, 0.5693], ["Cl", "8j", 0.0954, 0.2352, 0.9429]], "relaxed_in": "r²SCAN+rVV10", "starting_structure": "a calculated one from the Alexandria database"}, "ground_state": {"method": "r²SCAN+rVV10", "program": "our DFT code", "energy_above_hull_meV_per_atom": 30, "magnetic_order": "antiferromagnetic"}, "notes_on_the_results": {"notes": ["Within 1.5 eV of the Fermi level the density of states, per eV and atom and averaged over about 0.1 eV, is highest (1.64) at the lower end of that range. Unaveraged, it is under 0.002, as in a gap or a very light band, from about +0.33 to +0.88 eV.", "The remaining notes are on the crystal's structure and ground state.", "In its magnetic order, a distortion shifts atoms by up to 0.01 Å, which is averaged out in the structure that is given.", "The ground state's Fermi level lies about 0.3 eV below a gap of about 0.6 eV, with 2 holes between them for every 22 atoms. The crystal's molecules are separate and have unpaired electrons, so the run could miss a gap that needs those to stay on their own molecules, or the molecules to distort or pair up."]}, "run_times": {"this_property": ["Our DFT code, r²SCAN+rVV10 single point with density of states (22 atoms, 100 k-points, 567-point k-mesh for the density of states, spin-polarised): 12 min on 16 vCPUs (Intel Xeon)."]}}